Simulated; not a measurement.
{"formula": "P2Te2O9", "space_group": "Cc", "property": "spin–orbit splittings at the band edges", "method": {"name": "r²SCAN with spin–orbit coupling", "program": "dft", "known_error": "In our tests on 11 semiconductors with no atom heavier than tellurium, r²SCAN's split-off energies were typically 5% under the measured ones (in Carrier and Wei, arXiv:cond-mat/0403409), while its gaps are usually too narrow, and its spin splittings have had only one test against measurement (Sakano et al., arXiv:1205.3005)."}, "notes": ["The bands, and so the gap, were made self-consistent with spin–orbit coupling, with no atom moved.", "Coordinates of k are in the reciprocal axes of the conventional cell.", "The remaining notes are on the crystal's structure and ground state.", "The gap in r²SCAN is typically 20 to 30% too narrow, by our tests.", "With spin–orbit coupling a gap in r²SCAN is usually too narrow, so it needn't be nearer the real one than the gap without."], "structure": {"cell": {"a": 5.373, "b": 13.675, "c": 9.606, "beta": 103.4}, "sites": [["P", "4a", 0, 0.0971, 0], ["P", "4a", 0.0588, 0.1832, 0.5913], ["Te", "4a", 0.0252, 0.4697, 0.0574], ["Te", "4a", 0.256, 0.2104, 0.2947], ["O", "4a", 0.0051, 0.2039, 0.9519], ["O", "4a", 0.0103, 0.1909, 0.4268], ["O", "4a", 0.0411, 0.2831, 0.6618], ["O", "4a", 0.0736, 0.0934, 0.1651], ["O", "4a", 0.1932, 0.0352, 0.9415], ["O", "4a", 0.2297, 0.4455, 0.4416], ["O", "4a", 0.3296, 0.1407, 0.6469], ["O", "4a", 0.3566, 0.3842, 0.1314], ["O", "4a", 0.4754, 0.1082, 0.3872]], "relaxed_in": "r²SCAN", "starting_structure": "a measured one from the Crystallography Open Database"}, "values": {"r²SCAN_gap_without_the_coupling_eV": 4.22, "r²SCAN_gap_with_the_coupling_eV": 4.08, "valence_top_at": "zone-boundary point k = (0, 1, 0)", "conduction_bottom_at": "near k = (0.1, 0.98, 0.31)", "valence_spin_splitting_meV": 0, "valence_spin_splitting_coefficient_α_eV_Å": "under 0.05", "conduction_spin_splitting_meV": 30}, "measured": ["Measured: band gap 4.3 eV."], "ground_state": {"method": "r²SCAN", "program": "dft", "energy_above_hull_meV_per_atom": 0, "magnetic_order": "none"}, "notes_on_the_results": {"notes": ["Without the coupling, neither edge is a threefold level that lies clear of the other bands, so no split-off energy is given.", "Spins at the valence edge: the band's two branches lie within 1 meV of each other. Near the zone-boundary point k = (0, 1, 0) they have no splitting that is linear in k, or one with a coefficient under 0.05 eV Å. The fit gives about 0.023, which is too small to be resolved here.", "Spins at the conduction edge: the band's two branches lie 30 meV apart. The edge lies 0.156 Å⁻¹ from the zone-boundary point k = (0, 1, 0.5), where time reversal makes them meet, and 52 meV lower than the band there. That is more than the splitting, so the edge has been moved by something else, and no linear coefficient describes it. Close to that point the band's branches part by 2αk, with α of 0.63 eV Å roughly along [1 0 0], 0.44 roughly along [2 0 3], and next to nothing at right angles to both, which doesn't count as the edge's."]}, "run_times": {"this_property": ["r²SCAN+SOC single point with band energies (26 atoms, 30 k-points, with a search for the band edges over many further k-points): 84 s on 16 vCPUs (AMD EPYC)."]}}